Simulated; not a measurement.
{"formula": "Ba5V5O14", "space_group": "C2/m", "property": "Raman spectrum", "method": {"name": "harmonic modes at Γ, from force constants by displacements in r²SCAN+U", "program": "The DFT code, with our own scripts for the modes and their symmetries", "known_error": "In our tests on 11 magnets with a gap, ten of them with a U, half of 62 measured Raman lines were met within 1.2%, and nine in ten within 3.8%."}, "notes": ["Only a few kinds of bond are examined in naming a mode's motion, so it may also stretch others.", "Scattering by magnons is left out.", "Wavevectors q are in the reciprocal axes of the conventional cell.", "The remaining notes are on the crystal's structure and ground state.", "In our tests on oxides, the gap in r²SCAN with a U missed measured ones by 0.5 eV on average, and was about as often too wide as too narrow.", "r²SCAN+U can choose the wrong magnetic order, or give one to a crystal that really has none.", "With a U, an order of the d orbitals can distort a crystal far more than it really does."], "caution": "Some of these results are doubtful; see the notes after them.", "structure": {"cell": {"a": 10.06, "b": 5.773, "c": 12.056, "beta": 90.17}, "sites": [["Ba", "2a", 0, 0, 0], ["Ba", "4i", 0.3331, 0, 0.5701], ["Ba", "4i", 0.3337, 0, 0.2395], ["V", "2c", 0, 0, 0.5], ["V", "4i", 0.0019, 0, 0.2873], ["V", "4i", 0.3324, 0, 0.8689], ["O", "4i", 0.1545, 0, 0.3963], ["O", "4i", 0.1696, 0, 0.816], ["O", "4i", 0.3332, 0, 0.0091], ["O", "8j", 0.0761, 0.2268, 0.6016], ["O", "8j", 0.0861, 0.2554, 0.1839]], "relaxed_in": "r²SCAN+U (U = 1 eV on V)", "starting_structure": "a calculated one from the Materials Project"}, "values": {"lines_allowed_by_symmetry": 33, "strongest_line_cm-1": null, "strongest_line_percent_of_area": null, "strongest_line_efficiency_1e-9_per_cm_per_sr": null, "total_efficiency_1e-9_per_cm_per_sr": null, "lines": [{"frequency_cm-1": 67, "symmetry": "Bg", "kinetic_energy_and_motion": "Ba 49%, V 31%, O 20%"}, {"frequency_cm-1": 75, "symmetry": "Ag", "kinetic_energy_and_motion": "Ba 56%, V 24%, O 19%"}, {"frequency_cm-1": 99, "symmetry": "Ag", "kinetic_energy_and_motion": "Ba 99%"}, {"frequency_cm-1": 109, "symmetry": "Bg", "kinetic_energy_and_motion": "O 98%"}, {"frequency_cm-1": 112, "symmetry": "Bg", "kinetic_energy_and_motion": "Ba 89%"}, {"frequency_cm-1": 113, "symmetry": "Ag", "kinetic_energy_and_motion": "Ba 92%"}, {"frequency_cm-1": 121, "symmetry": "Ag", "kinetic_energy_and_motion": "Ba 99%"}, {"frequency_cm-1": 133, "symmetry": "Bg", "kinetic_energy_and_motion": "Ba 50%, O 27%, V 23%"}, {"frequency_cm-1": 137, "symmetry": "Ag", "kinetic_energy_and_motion": "Ba 49%, O 28%, V 23%"}, {"frequency_cm-1": 152, "symmetry": "Bg", "kinetic_energy_and_motion": "O 91%"}, {"frequency_cm-1": 160, "symmetry": "Ag", "kinetic_energy_and_motion": "O 94%"}, {"frequency_cm-1": 171, "symmetry": "Ag", "kinetic_energy_and_motion": "V 54%, O 46%"}, {"frequency_cm-1": 184, "symmetry": "Bg", "kinetic_energy_and_motion": "O 61%, V 38%"}, {"frequency_cm-1": 202, "symmetry": "Bg", "kinetic_energy_and_motion": "O 100%"}, {"frequency_cm-1": 209, "symmetry": "Ag", "kinetic_energy_and_motion": "O 60%, V 39%"}, {"frequency_cm-1": 224, "symmetry": "Bg", "kinetic_energy_and_motion": "O 97%"}, {"frequency_cm-1": 300, "symmetry": "Ag", "kinetic_energy_and_motion": "V 87%"}, {"frequency_cm-1": 331, "symmetry": "Ag", "kinetic_energy_and_motion": "O 96%"}, {"frequency_cm-1": 332, "symmetry": "Bg", "kinetic_energy_and_motion": "O 93%"}, {"frequency_cm-1": 336, "symmetry": "Bg", "kinetic_energy_and_motion": "O 81%, V 19%"}, {"frequency_cm-1": 349, "symmetry": "Ag", "kinetic_energy_and_motion": "O 65%, V 35%"}, {"frequency_cm-1": 376, "symmetry": "Ag", "kinetic_energy_and_motion": "O 74%, V 25%"}, {"frequency_cm-1": 377, "symmetry": "Bg", "kinetic_energy_and_motion": "O 73%, V 27%"}, {"frequency_cm-1": 385, "symmetry": "Ag", "kinetic_energy_and_motion": "O 85%"}, {"frequency_cm-1": 408, "symmetry": "Ag", "kinetic_energy_and_motion": "O 95%"}, {"frequency_cm-1": 449, "symmetry": "Bg", "kinetic_energy_and_motion": "O 81%, V 19%"}, {"frequency_cm-1": 485, "symmetry": "Ag", "kinetic_energy_and_motion": "O 93%"}, {"frequency_cm-1": 501, "symmetry": "Ag", "kinetic_energy_and_motion": "O 93%; stretches V–O"}, {"frequency_cm-1": 614, "symmetry": "Ag", "kinetic_energy_and_motion": "O 97%; stretches V–O"}, {"frequency_cm-1": 691, "symmetry": "Ag", "kinetic_energy_and_motion": "O 95%; stretches V–O"}, {"frequency_cm-1": 739, "symmetry": "Bg", "kinetic_energy_and_motion": "O 70%, V 30%; stretches V–O"}, {"frequency_cm-1": 740, "symmetry": "Ag", "kinetic_energy_and_motion": "O 70%, V 30%; stretches V–O"}, {"frequency_cm-1": 856, "symmetry": "Ag", "kinetic_energy_and_motion": "O 70%, V 30%; stretches V–O"}], "optical_modes_by_where_symmetry_allows_them": {"Raman": "20Ag + 13Bg", "infrared": "14Au + 22Bu"}}, "ground_state": {"method": "r²SCAN+U", "program": "dft", "energy_above_hull_meV_per_atom": 3, "magnetic_order": "ferromagnetic", "kind_of_order_is_decided_in_this_method": false}, "notes_on_the_results": {"notes": ["The lines' areas aren't calculated. The DFT code gives a magnet's only in a GGA, and in PBEsol without a U this one has no gap, or almost none.", "The lowest frequency is too near zero to tell whether the crystal would distort, since for such a vibration a real one under 60 cm⁻¹ can't be told from an imaginary one.", "An imaginary mode, Au at 10i cm⁻¹, isn't Raman-active, and so isn't among the lines.", "Its harmonic spectrum, by frozen waves, has a mode of 44i cm⁻¹ at the zone-boundary point q = (1, 0, 0), so the crystal may distort at 0 K, and all of this is for the undistorted structure.", "The remaining notes are on the crystal's structure and ground state.", "The crystal's structure is within 0.1 Å of space group P-3m1.", "The crystal's relaxation began in space group P-3m1 with 24 atoms in the primitive cell, and didn't keep that symmetry.", "The lowest calculated mixture of competing phases rests on the fitted energy of V, with which that metal's compounds are usually off by 0.1 eV for each of its atoms, and seldom by over 0.3. Alloys and other metal-rich compounds of V are left out in r²SCAN+U, and one of them might lower the mixture.", "The magnetic order is undecided, since the lowest states are too close to rank with confidence."]}, "run_times": {"this_property": ["r²SCAN+U finite-difference Γ-point phonons with their ground state, 2 runs (24 atoms, spin-polarised): 70 min (120 k-points) and 7.4 h (432 k-points) on 16 vCPUs.", "PBEsol single point (24 atoms, 30 k-points, spin-polarised): 18 s on 4 vCPUs (AMD EPYC).", "Together these used 136 vCPU-hours."]}}